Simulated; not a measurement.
{"material": "amorphous Si₆₃Y₂₅Al₁₂ oxynitride with 23% N", "nominal_atomic_percent": {"Al": 4.57, "N": 14.25, "O": 47.7, "Si": 23.97, "Y": 9.51}, "how_its_cells_were_made": "The learned potential PET-MAD-S 1.6 cooled 6 melts of about 99 atoms (starting temperature 3800 to 4300 K) at 83 to 95 K/ps, with its pressure corrected to DFT's, to 45% of their starting temperature, and then to 300 K in a few ps. VASP, in r²SCAN+rVV10 without spin, then relaxed each glass's atoms and volume at 0 K. Springs kept the hot anions from pairing. So fast a quench leaves more disorder than a real glass has, and the composition may really crystallise or unmix.", "cell": "Number 2 of 6. One cell's values scatter about the glass's.", "atoms_in_the_cell": {"Al": 4, "N": 14, "O": 46, "Si": 23, "Y": 10}, "structure": {"method": "A learned potential's quench, last relaxed in r²SCAN+rVV10 by our DFT code.", "cubic_cell_side_angstrom": 10.537, "positions_angstrom": {"Al": [[2.61, 2.06, 7.41], [4.06, 3.35, 2.52], [7.17, 1.86, 5.28], [6.5, 9.72, 5.89]], "N": [[6.4, 5.52, 8.07], [5.24, 8.9, 9.12], [7.95, 1.75, 3.48], [7.67, 7.61, 9.71], [0.86, 6.7, 8.13], [10.21, 3.52, 3.9], [5.77, 0.02, 2.63], [8.66, 3.48, 1.53], [7.0, 3.64, 5.59], [3.11, 5.71, 4.84], [7.94, 8.83, 1.88], [5.33, 7.82, 2.28], [0.6, 8.8, 2.32], [2.75, 9.84, 9.61]], "O": [[0.69, 6.17, 3.45], [8.85, 6.27, 7.56], [1.63, 4.74, 10.07], [7.08, 8.61, 7.22], [1.93, 8.24, 4.74], [3.31, 9.68, 1.8], [8.01, 0.23, 5.73], [8.63, 5.79, 3.94], [3.82, 10.14, 4.29], [1.58, 7.31, 0.07], [5.2, 5.05, 2.69], [3.24, 1.56, 2.57], [1.51, 2.22, 0.25], [10.48, 0.67, 5.0], [4.1, 3.18, 4.39], [2.32, 4.07, 2.79], [0.04, 9.36, 10.38], [8.41, 4.95, 9.8], [6.98, 2.78, 9.77], [1.03, 1.63, 8.06], [2.67, 0.98, 5.9], [4.66, 9.09, 6.23], [2.92, 6.76, 2.38], [4.11, 0.66, 7.65], [5.67, 0.79, 5.64], [2.28, 3.41, 6.2], [9.67, 6.97, 0.84], [7.43, 10.51, 9.07], [4.6, 4.47, 6.76], [9.82, 8.3, 4.51], [6.12, 6.3, 5.61], [5.08, 6.08, 0.23], [6.83, 8.79, 4.39], [9.23, 1.87, 7.07], [5.14, 0.93, 9.98], [3.8, 3.61, 0.67], [3.22, 3.06, 8.83], [10.45, 4.1, 7.8], [9.93, 9.73, 7.2], [9.53, 2.51, 9.62], [7.46, 0.98, 0.91], [10.38, 5.7, 5.74], [10.49, 1.32, 2.39], [7.29, 6.16, 1.56], [5.76, 2.67, 2.22], [3.39, 6.43, 8.95]], "Si": [[1.83, 6.17, 9.38], [6.75, 1.13, 10.02], [2.46, 3.34, 10.3], [2.35, 5.59, 3.32], [6.21, 4.83, 6.43], [8.48, 3.45, 10.43], [10.24, 2.54, 8.17], [0.3, 8.08, 0.84], [6.72, 1.39, 2.31], [4.07, 0.16, 2.79], [4.25, 10.34, 9.08], [6.49, 8.97, 2.71], [8.11, 7.46, 0.9], [4.09, 0.16, 5.9], [3.52, 4.23, 5.49], [10.08, 5.13, 4.23], [5.65, 6.26, 1.72], [0.71, 7.95, 3.79], [10.39, 5.63, 7.35], [9.57, 0.45, 6.31], [6.93, 8.95, 8.88], [7.8, 6.09, 8.83], [9.44, 2.57, 2.71]], "Y": [[8.24, 7.23, 5.54], [5.04, 4.25, 9.45], [1.6, 2.16, 4.24], [1.56, 0.26, 0.91], [9.35, 10.11, 3.27], [4.83, 7.22, 7.52], [3.76, 8.0, 0.42], [0.95, 9.06, 8.44], [7.17, 4.26, 3.28], [3.96, 7.75, 4.18]]}}, "density": {"method": "The volume that VASP's r²SCAN+rVV10 gave after the learned potential's quench.", "known_error": "It was 4% from the measured density (root mean square) in 45 oxide glasses and dense films.", "g_per_cm3": 3.66}, "thermal_conductivity": {"method": "Calculated by the harmonic theory of Allen and Feldman, in r²SCAN+rVV10 without spin, by our plane-wave PAW DFT code. That relaxed the cell's atoms again at its volume, to 0.003 eV/Å, and found its force constants by perturbation theory, at 500 eV and Γ. They were interpolated to 4×4×4 wavevectors, with the long-ranged forces of the Born charges. A mode's diffusivity sums its couplings to the others by the heat flux, and we gave that sum's delta function a Gaussian's standard deviation of 1.5 meV, which is four spacings of the lower half of the modes. The modes have Bose–Einstein statistics, and the structure is frozen at every temperature. Anharmonicity, the long free paths of sound waves, any electrons' heat and a film's interfaces are left out.", "known_error": "It usually reads low, and it failed its check on films. For about 55 bulk oxide glasses at room temperature, it gave a median 0.8 of the measured value, and 0.65 to 1.1 for eight in ten. About a quarter of those were measured as diffusivities, which we multiplied by our own heat capacities. For 19 oxide and nitride films the median was 0.8 too, but that range was 0.5 to 1.6, and it predicted the changes between one laboratory's films no better than assuming none. In–Zn and In–Ga–Zn oxides read 0.45 to 0.75, and no oxide of Hf or Zr could be checked. Other temperatures are nearly unchecked, and the cold values can be much lower still, as Si₃N₄'s was at 100 K.", "at_300_k_w_per_m_k": 0.912, "along_x_y_and_z_at_300_k_w_per_m_k": [0.86, 0.89, 0.986], "by_temperature_w_per_m_k": {"100 K": 0.411, "150 K": 0.599, "200 K": 0.737, "250 K": 0.838, "300 K": 0.912, "400 K": 1.01, "500 K": 1.07, "600 K": 1.11}}, "dielectric_response": {"method": "Perturbation theory in r²SCAN+rVV10 by our DFT code, on a shifted 2×2×2 mesh, with the ions' part from the harmonic modes at Γ. One soft mode can dominate that part in a cell.", "known_error": "These weren't themselves checked against measurements. In 356 oxide cells both constants were a median 2% above those of a method in VASP, whose static constant erred by about 25% against measured oxides. That one was 1.6 to 1.8 times too high for five of nine films with much La or Zr, and only 0.4 to 0.6 of the four highest measured constants, those of Nb₂O₅, SrTa₂O₆, LaLuO₃ and a bismuth borate.", "electronic_dielectric_constant": 3.31, "static_dielectric_constant": 10.2, "mean_born_charges_e": {"Al": 2.99, "N": -2.32, "O": -1.97, "Si": 3.24, "Y": 3.66}}, "run_times": ["r²SCAN+rVV10 relaxation, perturbation theory with a field and Allen–Feldman sums in our DFT code (97 atoms): 380 s on 16 vCPUs (AMD EPYC)."]}